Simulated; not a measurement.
{"formula": "WNi5Ir4", "space_group": "P-1", "property": "Mössbauer parameters", "of": {"nucleus": "193Ir"}, "method": {"name": "r²SCAN", "program": "dft", "known_error": "These runs use the DFT code's usual PAW data, as the ground state did."}, "notes": ["The hyperfine field rests on the calculated magnetic order, leaves out its orbital and dipolar parts, which can be as large, and isn't given as a value. It has hardly been tested at this nucleus, and may be several times off.", "Spin–orbit coupling is left out, which can move the gradients at and beside W and Ir. In our tests it moved some heavy elements' by next to nothing, and Bi's in Bi₂Se₃ by over half.", "The gradients are those of the magnetic state, whose order, uneven filling of the orbitals or slight distortion can give a site a gradient or an asymmetry that the structure's symmetry forbids."], "caution": "The crystal's structure or ground state is in some doubt; see the notes after the results.", "structure": {"cell": {"a": 4.476, "b": 5.177, "c": 5.925, "alpha": 77.16, "beta": 74.75, "gamma": 75.2}, "sites": [["W", "1a", 0, 0, 0], ["Ni", "1c", 0, 0.5, 0], ["Ni", "2i", 0.2036, 0.7936, 0.5971], ["Ni", "2i", 0.401, 0.6037, 0.1941], ["Ir", "2i", 0.1977, 0.3045, 0.6032], ["Ir", "2i", 0.391, 0.1092, 0.2044]], "relaxed_in": "r²SCAN", "starting_structure": "a calculated one from the Alexandria database"}, "values": {"sites": {"Ir1": {"isomer_shift_mm_per_s": 0.73, "quadrupole_splitting_mm_per_s": 1.27, "Vzz_1e21_V_per_m2": 7.75, "asymmetry": 0.62, "Vzz_axis": "at 44° to its shortest bond (to Ni)", "contact_hyperfine_field_T": null}, "Ir2": {"isomer_shift_mm_per_s": 0.8, "quadrupole_splitting_mm_per_s": 1.06, "Vzz_1e21_V_per_m2": 6.83, "asymmetry": 0.23, "Vzz_axis": "at 37° to its shortest bond (to Ni)", "contact_hyperfine_field_T": null}}, "mean_isomer_shift_mm_per_s": 0.77}, "ground_state": {"method": "r²SCAN", "program": "dft", "energy_above_hull_meV_per_atom": 101, "magnetic_order": "ferromagnetic"}, "notes_on_the_results": {"notes": ["The parameters are for atoms at rest. Velocities are for the γ ray of 73 keV. The splitting has the sign of eQVzz, for the ground level's tabulated quadrupole moment Q of +751 mb (Stone, IAEA, INDC(NDS)-0833, 2021). A site's number counts its element's sites in the structure's order.", "At Ir1 the calculation gives a contact hyperfine field of −20.6 T, counted as positive along the crystal's net spin moment.", "At Ir2 the calculation gives a contact hyperfine field of −21.5 T, counted as positive along the crystal's net spin moment.", "By Löwdin's projections in the DFT code, Ir1's d orbitals hold 7.98 electrons, and dxy + dx²−y² − (dxz + dyz)/2 − dz² is −0.07, with z along the axis of Vzz; Ir2's d orbitals hold 7.98 electrons, and dxy + dx²−y² − (dxz + dyz)/2 − dz² is −0.05, with z along the axis of Vzz. These counts move charge from anions to cations, so they compare only between sites with like neighbours, and to about 0.03 electron. A positive imbalance makes Vzz more positive, but uneven p orbitals, which aren't counted, often outweigh it.", "The isomer shift is against Ir metal, from the density at the nucleus by a straight line that is fitted to the measured shifts of 7 sites. So few sites make the known error itself unsure, and five of them are complex ions, which we calculated in salts of our own choice.", "The remaining notes are on the crystal's structure and ground state.", "DFT often gives a metal weak moments that the real one lacks, so this one's may not be real."]}, "run_times": {"this_property": ["r²SCAN single point with electric field gradients (10 atoms, 3,192 k-points, spin-polarised): 2.4 min on 60 vCPUs (Intel Xeon).", "r²SCAN single point with electric field gradients on a coarser k-mesh as a check (10 atoms, 1,485 k-points, spin-polarised): 2.4 min on 16 vCPUs (Intel Xeon).", "r²SCAN single point (10 atoms, 693 k-points, spin-polarised): 4.1 min on 16 vCPUs (Intel Xeon).", "Together these used 4.2 vCPU-hours."]}}